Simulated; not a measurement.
{"formula": "La3PtGe", "space_group": "Pnma", "property": "magnetic ground state among collinear orders", "method": {"name": "r²SCAN", "program": "dft", "known_error": "On metals with no moment on V to Ni or in an f shell in our tests, it told rightly whether a magnet has a net moment or is an antiferromagnet in 4 of 7, gave moments to 7 of 18 that have no magnetic order, and made weak magnets' moments several times too large. Its competing phases and elements may have used any of our builds. Put on one zero, their energies agreed within 0.13 meV per atom in nine of ten, but about one magnetic run in fifty ended in another state."}, "notes": ["The moments are spins alone, and a site's is that within a sphere whose radius is about 0.4 of its atom's shortest bond.", "A label such as La1 counts that element's sites, in the structure's order.", "The values with spin–orbit coupling rest on a further run, with no atom moved and the spins started along c. All the others leave it out."], "caution": "Some of these results are doubtful; see the notes after them.", "values": {"magnetic_order": "ferromagnetic", "kind_of_order_is_decided_in_this_method": false, "net_moment_μB_per_formula_unit": 0.76, "magnetisation_T": 0.059, "site_moments_μB": {"La1": 0.06, "La2": 0.12, "La3": 0.06}, "spin_polarisation_at_fermi_level_percent": -6, "with_spin_orbit": {"net_spin_moment_μB_per_formula_unit": 0.69}, "without_it_on_the_same_k_points": {"net_spin_moment_μB_per_formula_unit": 0.73}, "list_of_orders": [{"order": "parallel spins", "energy_meV_per_magnetic_atom": 0}, {"order": "no moments", "energy_meV_per_magnetic_atom": 16.9}]}, "structure": {"cell": {"a": 12.146, "b": 4.318, "c": 11.358}, "sites": [["La", "4c", 0.0465, 0.25, 0.1429], ["La", "4c", 0.2265, 0.25, 0.8027], ["La", "4c", 0.3784, 0.25, 0.0504], ["Pt", "4c", 0.4986, 0.25, 0.8218], ["Ge", "4c", 0.3179, 0.25, 0.504]], "relaxed_in": "r²SCAN", "starting_structure": "a calculated one from the Alexandria database"}, "ground_state": {"method": "r²SCAN", "program": "dft", "energy_above_hull_meV_per_atom": 62}, "notes_on_the_results": {"notes": ["By their coarse meshes of k-points, the list's energies can be several meV off.", "The polarisation is averaged over about 0.1 eV, and is negative since it favours the minority spin.", "The magnetic order is undecided, since a rougher run with opposed spins, which are slight within the atomic spheres, ended near or below parallel spins and wasn't followed up. The values are for the lowest of the other states. DFT often gives a metal weak moments that the real one lacks, so this one's may not be real.", "No state is clearly lower than this one, of those found from 11 collinear starts. The list's distances and energies, per La, are from rougher runs with fewer k-points, on the structure relaxed from parallel spins. With the two compared states relaxed and with the full k-points, the best other state lies 17.1 meV per La higher. One rougher run, whose opposed spins are slight within the atomic spheres, ended 0.8 meV per La below parallel spins, and isn't counted among the other states. So parallel spins may lead by less or not at all."]}}